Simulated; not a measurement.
{"formula": "Mn4Ni8Ga3Ge", "space_group": "R-3m", "property": "magnetic ground state among collinear orders", "method": {"name": "r²SCAN", "program": "dft", "known_error": "On metals of V to Ni other than oxides and halides in our tests, it told rightly whether a magnet has a net moment or is an antiferromagnet in 82 of 96, made strong magnets' net moments 14% too large on average, and gave moments to 13 of 22 that have no magnetic order. Its competing phases and elements may have used any of our builds. Put on one zero, their energies agreed within 0.13 meV per atom in nine of ten, but about one magnetic run in fifty ended in another state."}, "notes": ["The moments are spins alone, and a site's is that within a sphere whose radius is about 0.4 of its atom's shortest bond.", "A label such as Mn1 counts that element's sites, in the structure's order.", "Moments that are too large can reverse the polarisation's sign, as they do in iron.", "In our tests r²SCAN made most magnetic metals' net moments too large, a few by over half. A weak moment can be several times too large, and even a large one may not be real."], "caution": "Some of these results are doubtful; see the notes after them.", "structure": {"cell": {"a": 4.08, "c": 39.99}, "sites": [["Mn", "6c", 0, 0, 0.1245], ["Mn", "6c", 0, 0, 0.3751], ["Ni", "6c", 0, 0, 0.0622], ["Ni", "6c", 0, 0, 0.187], ["Ni", "6c", 0, 0, 0.3125], ["Ni", "6c", 0, 0, 0.4376], ["Ga", "3a", 0, 0, 0], ["Ga", "6c", 0, 0, 0.2498], ["Ge", "3b", 0, 0, 0.5]], "relaxed_in": "r²SCAN", "starting_structure": "a calculated one, made by putting other elements into a structure from the Materials Project or the Crystallography Open Database and relaxing it with the learned potential PET-OMat"}, "values": {"magnetic_order": "ferromagnetic", "kind_of_order_is_decided_in_this_method": true, "net_moment_μB_per_formula_unit": 18.54, "magnetisation_T": 1.12, "site_moments_μB": {"Mn1": 3.67, "Mn2": 3.65, "Ni1": 0.57, "Ni2": 0.32, "Ni3": 0.59, "Ni4": 0.47, "Ga2": -0.03}, "spin_polarisation_at_fermi_level_percent": -43, "list_of_orders": [{"order": "parallel spins", "energy_meV_per_magnetic_atom": 0}, {"order": "spins opposed in none of the Mn1–Mn2 pairs at 4.06 Å, none of the Mn2–Mn2 pairs at 4.08 Å and all of the Mn1–Mn1 pairs at 4.11 Å", "energy_meV_per_magnetic_atom": 10.5}, {"order": "spins opposed in none of the Mn1–Mn2 pairs at 4.06 Å, 1/3 of the Mn2–Mn2 pairs at 4.08 Å and none of the Mn1–Mn1 pairs at 4.11 Å", "energy_meV_per_magnetic_atom": 13.6}, {"order": "spins opposed in all of the Mn1–Mn2 pairs at 4.06 Å, none of the Mn2–Mn2 pairs at 4.08 Å and none of the Mn1–Mn1 pairs at 4.11 Å", "energy_meV_per_magnetic_atom": 37}]}, "ground_state": {"method": "r²SCAN", "program": "dft", "energy_above_hull_meV_per_atom": 13}, "notes_on_the_results": {"notes": ["By their coarse meshes of k-points, the list's energies can be several meV off.", "The polarisation is averaged over about 0.1 eV, and is negative since it favours the minority spin.", "This is the lowest state found from 18 collinear starts. The list's distances and energies, per magnetic atom, are from rougher runs with fewer k-points, on the structure relaxed from parallel spins. With the two compared states relaxed and with the full k-points, the best other state lies 10.7 meV per magnetic atom higher. The best other state turns over less often than the simplest orders do, as with two layers up and two down, or unevenly, as with one spin in four. Against parallel spins, the lowest of the simplest lies at +33 meV per magnetic atom with the full k-points. The list leaves out further states, from +35 up. The atoms that count as magnetic here are all of the Mn and half of the Ni."]}}